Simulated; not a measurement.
{"formula": "Y2CoNi3Si4", "space_group": "P-4m2", "property": "electric field gradients and quadrupole couplings", "method": {"name": "r²SCAN", "program": "our DFT code", "known_error": "In our tests on 74 crystals, none a known magnet or with a U, 83 quadrupole couplings lay typically 10% from the measured ones, but small ones can be far off, and in four salts with nearly degenerate d orbitals Fe's Mössbauer splittings were mostly 1.6 to 3 times too large."}, "notes": ["The gradients are for atoms at rest. Vzz is the tensor's principal value of largest size. A coupling is the size of eQVzz/h, for the isotope's tabulated quadrupole moment Q (Stone, IAEA, INDC(NDS)-0833, 2021). A site's number counts its element's sites in the structure's order.", "The gradients are those of the magnetic state, whose order, uneven filling of the orbitals or slight distortion can give a site a gradient or an asymmetry that the structure's symmetry forbids. Where it makes a site's atoms differ, the largest is given. An NQR line leaves out the hyperfine field of that order, which would split it.", "The remaining notes are on the crystal's structure and ground state.", "r²SCAN puts the magnetic metals Cr, Fe and Co too low in energy beside many of their compounds, so one that has been made can seem unstable, most of all where that element is among its competing phases.", "r²SCAN can give a metal moments that are too large, or that the real one lacks, and can choose the wrong order."], "caution": "Some of these results are doubtful; see the notes after them.", "structure": {"cell": {"a": 3.922, "c": 9.518}, "sites": [["Y", "2g", 0, 0.5, 0.251], ["Co", "1a", 0, 0, 0], ["Ni", "1b", 0.5, 0.5, 0], ["Ni", "2g", 0, 0.5, 0.6263], ["Si", "1c", 0.5, 0.5, 0.5], ["Si", "1d", 0, 0, 0.5], ["Si", "2g", 0, 0.5, 0.8716]], "relaxed_in": "r²SCAN", "starting_structure": "a calculated one from the Alexandria database"}, "values": {"sites": {"Y": {"Vzz_1e21_V_per_m2": 2.63, "asymmetry": 0.21}, "Co": {"Vzz_1e21_V_per_m2": -2.32, "asymmetry": 0.0, "Vzz_axis": "along c", "isotope": "59Co", "quadrupole_coupling_size_MHz": 23.5, "highest_NQR_line_MHz": 5.05}, "Ni1": {"Vzz_1e21_V_per_m2": -1.83, "asymmetry": 0.0, "isotope": "61Ni", "quadrupole_coupling_size_MHz": 7.17, "highest_NQR_line_MHz": 3.59}, "Ni2": {"Vzz_1e21_V_per_m2": null}, "Si1": {"Vzz_1e21_V_per_m2": -3.24, "asymmetry": 0.0}, "Si2": {"Vzz_1e21_V_per_m2": -3.32, "asymmetry": 0.0}, "Si3": {"Vzz_1e21_V_per_m2": -0.31, "asymmetry": 0.51}}}, "ground_state": {"method": "r²SCAN", "program": "our DFT code", "energy_above_hull_meV_per_atom": 7, "magnetic_order": "antiferromagnetic", "kind_of_order_is_decided_in_this_method": false}, "notes_on_the_results": {"notes": ["In 10²¹ V/m², Vzz comes out as −0.1 (asymmetry 0.62) at Ni2. That isn't given as a value, since it changes much with the k-points.", "By Löwdin's projections, Co's d orbitals hold 7.92 electrons, and dxy + dx²−y² − (dxz + dyz)/2 − dz² is −0.10, with z along the axis of Vzz. These counts move charge from anions to cations, so they compare only between sites with like neighbours, and to about 0.03 electron. A positive imbalance makes Vzz more positive, but uneven p orbitals, which aren't counted, often outweigh it.", "The gradient at Ni1 is less sure than the known error says. In our repeats of gradients over 0.3 × 10²¹ V/m² that passed our other checks, our DFT code's and VASP's sizes differed by over a quarter at 17 of 48 sites of Ni and 12 of 44 of Ir, against 4% of all others.", "At Y, Ni1, Si1, Si2 and Si3, a coarser mesh of k-points may change the gradient by up to a quarter, or by 0.04 × 10²¹ V/m² where it is small.", "The remaining notes are on the crystal's structure and ground state.", "The magnetic order is undecided, since the lowest states are too close to rank with confidence."]}, "run_times": {"this_property": ["Our DFT code, r²SCAN single point with electric field gradients, 2 runs (20 atoms, spin-polarised): 69 s (294 k-points) and 2.3 min (640 k-points) on 16 vCPUs (AMD EPYC).", "Our DFT code, r²SCAN single point (20 atoms, 400 k-points, spin-polarised): 1.8 min on 16 vCPUs (AMD EPYC).", "Together these used 84 vCPU-minutes."]}}